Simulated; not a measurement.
{"formula": "Ba3Ga2HfO8", "space_group": "P-3m1", "property": "Seebeck coefficient against doping and temperature", "of": {"carriers": "holes"}, "method": {"name": "Boltzmann equation at a constant relaxation time, on HSE06's bands with spin–orbit coupling, as our own script fitted them to its levels and r²SCAN's", "program": "The DFT code and BoltzTraP2 26.3.1", "known_error": "In our only tests with gaps over 1 eV in r²SCAN, on three oxides and TiCoSb, whose gaps reach 2.2 eV, it fell short of all 14 measured coefficients, typically by a third."}, "notes": ["BoltzTraP2 interpolated the bands from 61 k-points that symmetry leaves distinct, and misses further points near the edges by about 1 meV.", "Each mass is that of one parabolic band with as many holes and the same conductivity or Seebeck coefficient.", "The values without an axis are for grains of all orientations side by side.", "While one sign of carrier conducts, the coefficient depends on how the relaxation time changes with energy, and not on its length. The second set of values has scattering in proportion to the density of states, which in doped crystals missed measurements by more, nearly always falling short, and sometimes had the wrong sign.", "Doping only moves the Fermi level in the static crystal's bands, which is crude at 10²¹ per cm³. Phonon drag and polarons are left out, and whether the crystal can be so doped or so heated isn't calculated.", "The remaining notes are on the crystal's structure and ground state.", "The gap in r²SCAN is typically 20 to 30% too narrow, by our tests."], "caution": "Some of these results are doubtful; see the notes after them.", "values": {"net_doping_per_cm3": [1e+18, 1e+19, 1e+20, 1e+21], "seebeck_coefficient_microvolt_per_K": {"300 K": [717, 518, 322, 138], "600 K": [786, 588, 389, 192], "900 K": [822, 624, 425, 228]}, "seebeck_coefficient_with_scattering_by_density_of_states_microvolt_per_K": {"300 K": [642, 444, 249, 80], "600 K": [771, 573, 376, 196], "900 K": [833, 635, 437, 247]}, "seebeck_coefficient_by_axis_microvolt_per_K": {"a": {"300 K": [717, 519, 323, 139], "600 K": [790, 591, 393, 197], "900 K": [826, 628, 430, 232]}, "c": {"300 K": [714, 516, 319, 132], "600 K": [768, 570, 371, 170], "900 K": [798, 600, 401, 201]}}, "conductivity_over_relaxation_time_1e18_per_ohm_m_s": {"300 K": [0.0059, 0.059, 0.57, 4.5], "600 K": [0.0031, 0.031, 0.31, 2.7], "900 K": [0.0023, 0.023, 0.22, 2.1]}, "conductivity_over_relaxation_time_by_axis_1e18_per_ohm_m_s": {"a": {"300 K": [0.0073, 0.073, 0.71, 5.6], "600 K": [0.0039, 0.039, 0.38, 3.4], "900 K": [0.0029, 0.029, 0.29, 2.6]}, "c": {"300 K": [0.0032, 0.032, 0.31, 2.4], "600 K": [0.0015, 0.015, 0.15, 1.3], "900 K": [0.001, 0.01, 0.1, 0.89]}}, "fermi_level_below_the_valence_band_top_eV": {"300 K": [-0.16, -0.1, -0.04, 0.03], "600 K": [-0.38, -0.26, -0.14, -0.02], "900 K": [-0.62, -0.44, -0.26, -0.07]}, "conductivity_mass_in_electron_masses": {"300 K": [4.8, 4.8, 4.9, 6.2], "600 K": [9.0, 9.1, 9.2, 10], "900 K": [12, 12, 13, 14]}, "seebeck_mass_in_electron_masses": {"300 K": [5.6, 5.6, 5.6, 5.4], "600 K": [4.8, 4.8, 4.8, 4.5], "900 K": [4.2, 4.2, 4.2, 4.1]}, "highest_power_factor_over_relaxation_time_1e10_W_per_m_K2_s": {"300 K": 9.4, "600 K": 10, "900 K": 11}, "doping_at_that_power_factor_per_cm3": {"300 K": 6e+20, "600 K": 1e+21, "900 K": 1e+21}, "seebeck_coefficient_at_that_power_factor_microvolt_per_K": {"300 K": 182, "600 K": 196, "900 K": 228}, "gap_of_these_bands_eV": 5.43}, "structure": {"cell": {"a": 5.815, "c": 7.457}, "sites": [["Ba", "1a", 0, 0, 0], ["Ba", "2d", "1/3", "2/3", 0.3344], ["Ga", "2d", "1/3", "2/3", 0.7756], ["Hf", "1b", 0, 0, 0.5], ["O", "2d", "1/3", "2/3", 0.0127], ["O", "6i", 0.1654, 0.8346, 0.667]], "relaxed_in": "r²SCAN", "starting_structure": "a calculated one from the Alexandria database"}, "ground_state": {"method": "r²SCAN", "program": "dft", "energy_above_hull_meV_per_atom": 47, "magnetic_order": "none"}, "notes_on_the_results": {"notes": ["The bands are r²SCAN's, corrected by a fit to HSE06's own levels at 36 k-points. Near the edges the fit misses a point that is left out of it by about 1 meV, on average.", "The bands have a gap of 5.43 eV, against a gap of 4.52 eV in r²SCAN with spin–orbit coupling.", "Within 0.3 eV of their top, the valence bands have maxima at K (2 valleys), at Γ (one valley, 0.01 eV lower), at Γ (one valley, 0.08 eV lower) and at M (3 valleys, 0.28 eV lower). Valleys with a barrier of under 15 meV between them count as one.", "The highest power factor is sought among the dopings of 10¹⁷ to 10²¹ per cm³ that give the coefficient the carriers' own sign, and leave the Fermi level within 0.5 eV of the gap. At 900 K it is still rising at one of those limits."]}, "run_times": {"this_property": ["r²SCAN+SOC single point with band energies, 5 runs (14 atoms, 48 k-points): from 8 s (bands at 6 k-points) to 28 s (bands at 31 k-points) on 16 vCPUs (Intel Xeon), summing to 85 s.", "Gaussian-process model of a hybrid's correction to the bands, 3 runs: 1 s each on 4 vCPUs (Intel Xeon), summing to 3 s.", "HSE06+SOC single point with band energies, 2 runs (14 atoms, 18 k-points, light settings): 82 s (bands at 12 k-points) and 4.5 min (bands at 18 k-points) on 16 vCPUs.", "BoltzTraP2, band interpolation and Boltzmann transport (14 atoms, 16 bands, 61 irreducible k-points): 5 s on 4 vCPUs (Intel Xeon).", "BoltzTraP2, band interpolation and search for valleys (14 atoms, 16 bands, 61 irreducible k-points): 2 s on 4 vCPUs (Intel Xeon).", "Together these used 1.9 vCPU-hours."]}}